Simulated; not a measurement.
{"formula": "Cs2SnI2Cl4", "space_group": "I4/mmm", "property": "spin–orbit splittings at the band edges", "method": {"name": "r²SCAN with spin–orbit coupling", "program": "dft", "known_error": "In our tests on 11 semiconductors with no atom heavier than tellurium, r²SCAN's split-off energies were typically 5% under the measured ones (in Carrier and Wei, arXiv:cond-mat/0403409), while its gaps are usually too narrow, and its spin splittings have had only one test against measurement (Sakano et al., arXiv:1205.3005)."}, "notes": ["The bands, and so the gap, were made self-consistent with spin–orbit coupling, with no atom moved.", "The crystal has an inversion, which with time reversal keeps every level twofold, so no band's spins are split.", "The remaining notes are on the crystal's structure and ground state.", "The gap of a halide in r²SCAN+rVV10 is typically 25 to 35% too narrow, by our tests.", "With spin–orbit coupling a gap in r²SCAN+rVV10 is usually too narrow, so it needn't be nearer the real one than the gap without."], "values": {"r²SCAN_gap_without_the_coupling_eV": 1.56, "r²SCAN_gap_with_the_coupling_eV": 1.34, "valence_top_at": "Γ", "conduction_bottom_at": "Γ", "valence_spin_splitting_meV": 0, "valence_spin_splitting_coefficient_α_eV_Å": 0, "conduction_spin_splitting_meV": 0, "conduction_spin_splitting_coefficient_α_eV_Å": 0}, "structure": {"cell": {"a": 7.911, "c": 10}, "sites": [["Cs", "4d", 0, 0.5, 0.25], ["Sn", "2a", 0, 0, 0], ["I", "4e", 0, 0, 0.2818], ["Cl", "8h", 0.2212, 0.2212, 0]], "relaxed_in": "r²SCAN+rVV10", "starting_structure": "a calculated one, made by putting other elements into a structure from the Materials Project or the Crystallography Open Database and relaxing it with the learned potential PET-OMat"}, "ground_state": {"method": "r²SCAN+rVV10", "program": "dft", "energy_above_hull_meV_per_atom": 19, "magnetic_order": "none"}, "notes_on_the_results": {"notes": ["Without the coupling, neither edge is a threefold level that lies clear of the other bands, so no split-off energy is given."]}, "run_times": {"this_property": ["r²SCAN single point, 2 runs (9 atoms): 6 s (3×3×3 k-mesh) and 9 s (5×5×5 k-mesh) on 4 vCPUs.", "r²SCAN single point with band energies, 2 runs (9 atoms, 3×3×3 k-mesh): 7 s (bands at 37 k-points) and 8 s (bands at 10 k-points) on 4 vCPUs.", "r²SCAN+SOC single point with band energies (9 atoms, 3×3×3 k-mesh, with a search for the band edges over many further k-points): 5 s on 16 vCPUs (AMD EPYC).", "Together these used 3.3 vCPU-minutes."]}}